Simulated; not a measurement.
{"formula": "NaEuCr2O8", "space_group": "I-4m2", "property": "effective masses", "method": {"name": "r²SCAN without spin–orbit coupling or phonons, as the bare bands' conductivity masses, averaged over each edge's carriers at 300 K", "program": "The DFT code and BoltzTraP2 26.3.1"}, "notes": ["A carrier's mass is the harmonic mean over directions.", "The distance to the next band is the least at one k-point, among the states within 0.1 eV of the edge.", "The masses are averaged over magnetic domains.", "Spin–orbit coupling on its heavy atoms can change the masses markedly.", "The moments are held in their order, which a real crystal may have lost at 300 K. Another order, even of nearly the same energy, can halve or double a heavy mass.", "Values are capped at 50 mₑ. A heavier mass is only rough, and the interpolation's noise can make it far too light.", "The remaining notes are on the crystal's structure and ground state.", "r²SCAN puts Eu's filled 4f levels too high, which narrows the gap of a compound of divalent Eu or closes it, and its volume can be 5% too small. It also binds trivalent Eu too weakly, by about 0.6 eV for each Eu atom beyond its usual error, in our test against measurement.", "Beside the open 4f shell of trivalent Ce, Eu or Yb, the gap in r²SCAN usually opens at the 4f levels, and was 4 to 8 times too narrow in our tests on five oxides.", "r²SCAN can choose the wrong magnetic order, or give one to a crystal that really has none."], "caution": "Some of these results are doubtful; see the notes after them.", "structure": {"cell": {"a": 7.232, "c": 6.256}, "sites": [["Na", "2a", 0, 0, 0], ["Eu", "2c", 0, 0.5, 0.25], ["Cr", "2b", 0, 0, 0.5], ["Cr", "2d", 0, 0.5, 0.75], ["O", "8i", 0.183, 0, 0.6543], ["O", "8i", 0.3232, 0, 0.0859]], "relaxed_in": "r²SCAN", "starting_structure": "a guess, made by putting other elements into another crystal's structure, and relaxing or resizing it with learned potentials"}, "values": {"electron_mass_mₑ": "over 50", "electron_masses_by_direction_mₑ": {"in the ab plane": "over 50", "along c": 18}, "electron_density_of_states_mass_mₑ": 23, "effective_density_of_conduction_states_at_300_K_per_cm3": 2.7e+21, "distance_to_the_next_conduction_band_of_its_spin_eV": 1.81, "hole_mass_mₑ": 30, "hole_masses_by_direction_mₑ": {"in the ab plane": 31, "along c": 27}, "hole_density_of_states_mass_mₑ": 23, "effective_density_of_valence_states_at_300_K_per_cm3": 2.8e+21, "distance_to_the_next_valence_band_of_its_spin_eV": 0.01}, "ground_state": {"method": "r²SCAN", "program": "dft", "energy_above_hull_meV_per_atom": 0, "magnetic_order": "antiferromagnetic", "kind_of_order_is_decided_in_this_method": false}, "notes_on_the_results": {"notes": ["Electrons: 660 mₑ in the ab plane and 18.4 along c, with a harmonic mean of 52. Their density-of-states mass, with all bands and valleys, is 22.6 mₑ. At the edge's own wavevector, the next band of its spin lies 2.44 eV higher. Among the states within 0.1 eV of the edge, that vertical distance falls to about 1.81 eV.", "The gap of these bands, 0.65 eV, is well under HSE06's, 3.13, so their edges may be other states than the real ones, or have other shapes.", "The magnetic cell is twice as large as the crystal's primitive cell. That folds the bands, so the next band can be the same one, brought from another wavevector.", "The remaining notes are on the crystal's structure and ground state.", "Its Eu has a moment of about 6 μB, which marks it as trivalent, or nearly so. The real trivalent ion has no moment in its ground state, since its orbital moment, which is left out here, cancels its spin. r²SCAN also puts its one empty majority-spin 4f level at or just above the Fermi level, which closes any real gap or makes it far too narrow.", "The magnetic order is undecided, since the states that were compared may fill their orbitals differently.", "A distortion to a lower symmetry shifts atoms by up to 0.05 Å, which is averaged out in the structure that is given."], "on_the_method": {"known_error": "We have no test on magnets or on bands as narrow as its electrons' and holes', whose masses depend strongly on the functional, and whose real carriers often hop as small polarons."}}, "run_times": {"this_property": ["r²SCAN single point with band energies, 6 runs (24 atoms, 120 k-points, spin-polarised): from 37 s (bands at 2 k-points) to 2.6 min (bands at 320 k-points) on 16 vCPUs (AMD EPYC), summing to 9.7 min.", "BoltzTraP2, band interpolation and Boltzmann transport (24 atoms, 22 bands, 257 irreducible k-points): 9 s on 4 vCPUs (AMD EPYC).", "Together these used 2.6 vCPU-hours."]}}